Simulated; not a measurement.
{"formula": "PbTiO3", "space_group": "P4mm", "property": "a U for most anions' p and metals' d shells, and the gap", "method": {"name": "ACBN0, starting from the crystal as relaxed in r²SCAN", "program": "Octopus 16.4; Quantum ESPRESSO 7.5", "run_in": "PBEsol+U by ACBN0", "as_run": ["Octopus calculated a U, less its J, for each shell below, from its own orbitals and occupations by ACBN0, self-consistently in PBEsol, without spin or spin–orbit coupling and with no atom moved."], "by_quantity": ["band gap: PBEsol with ACBN0's U's"], "in_general": "ACBN0 gives most anions' p shells and most metals' filled or filling d shells a U, from their Hartree–Fock energy, self-consistently in PBEsol without spin–orbit coupling. Its orbitals aren't orthogonalised, which can change gaps by 1 eV. A magnet starts from its ground state's order, and its orbitals' states aren't searched. On 67 crystals, four magnetic, our tests missed measured gaps by 0.5 eV on average, and by up to 2.4. Octopus calculates the U's and the bands, and Quantum ESPRESSO checks the gap with the same U's. Our own scripts read the gaps from them."}, "notes": ["Octopus calculated a U, less its J, for each shell below, from its own orbitals and occupations by ACBN0, self-consistently in PBEsol, without spin or spin–orbit coupling and with no atom moved.", "The band edges were sought on the k-mesh, and at the ground state's own edges and nearest valleys."], "structure": {"cell": {"a": 3.842, "c": 4.486}, "sites": [["Pb", "1a", 0, 0, 0], ["Ti", "1b", 0.5, 0.5, 0.4515], ["O", "1b", 0.5, 0.5, 0.8397], ["O", "2c", 0.5, 0, 0.3486]], "relaxed_in": "r²SCAN", "starting_structure": "a measured one from the Crystallography Open Database"}, "values": {"band_gap_by_ACBN0_in_eV": 2.03, "mean_U_of_the_most_electronegative_anion's_p_shell_by_ACBN0_in_eV": 7.8}, "notes_on_the_results": {"notes": ["Hubbard U: Pb 5d 14.40, Ti 3d 0.45, O1 2p 7.57 and O2 2p 7.90 eV. No other shell gets one. A state counts towards a U by its share on that shell, so the U is smaller, often by half, where the shell's band mixes with another.", "Band gap: those U's give 2.03 eV (Quantum ESPRESSO, which checks it, gives 1.98 eV). It is indirect, and the least direct one is 3.28 eV. In plain PBEsol, on the same structure, the gap is 1.85 eV."]}, "run_times": {"this_calculation": ["Octopus, PBEsol ACBN0 self-consistent DFT+U ground state with a second run without U (5 atoms, 4×4×4 k-mesh, 24×24×26 real-space grid): 1.9 min on 16 vCPUs (Intel Xeon)."]}}